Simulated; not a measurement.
{"formula": "Zn2AlO2N", "space_group": "Cmc2_1", "property": "point defect", "of": {"defect": "Co on Zn's site"}, "method": {"name": "HSE06 supercell at one k-point, with the atoms held where r²SCAN left them after a search in PBEsol, and corrected for its size", "program": "VASP 6.6.1, with our DFT code for the band gap and the permittivities, and pydefect 0.10.1 for the correction", "known_error": "Twelve levels of V to Ni in five semiconductors, none an oxide or halide, lay 0.2 eV too near the valence band on average and up to 0.75."}, "notes": ["Charges from +3 to −1 were calculated, in a supercell of 72 atoms whose images lie 9.5 Å apart. There, at one mean-value k-point, away from Γ, VASP relaxed 26 defect structures with PBEsol, and then, with r²SCAN, the best at each charge that the defect held. A relaxation stops, often at its first step in the second functional, once it is predicted to gain under 4 meV more in the first or 8 meV in the second, and that gain is counted. One that runs out of steps may have up to 50 meV left. The size correction (after Kumagai and Oba) uses a static permittivity of 8.0 to 10.1 by axis.", "VASP then ran HSE06 on four of the defect's structures and on the perfect cell, with the atoms held. Those are the states that were stable in r²SCAN or might become so, with any other spin that lay lowest in PBEsol but that neither of the two could hold, and the hybrid hasn't tested any other charge. The valence-band top is the perfect cell's highest level, moved by r²SCAN's step from its k-point to the true top, and the gap of 3.3 eV is HSE06's by our DFT code.", "Where Co has a partly filled d or f shell, its levels are less sure, since its structures and spins come from semilocal functionals, and a hybrid too can misplace such a shell.", "Only the nearest neighbours are listed, so longer bonds may be left out.", "The remaining notes are on the crystal's structure and ground state.", "The gap of an oxide of Zn, Cd, In or tetravalent Sn in r²SCAN is often half the real one."], "caution": "Some of these results are doubtful; see the notes after them.", "values": {"host_band_gap_eV": 3.31, "stable_charges": [1, 0], "transition_levels": [{"charges": "+1/0", "above_valence_band_eV": 0.8, "below_conduction_band_eV": 2.51}]}, "structure": {"cell": {"a": 9.463, "b": 5.531, "c": 5.169}, "sites": [["Zn", "8b", 0.1594, 0.1751, 0], ["Al", "4a", 0, 0.3406, 0.4963], ["O", "8b", 0.1551, 0.1761, 0.6045], ["N", "4a", 0, 0.3548, 0.1405]], "relaxed_in": "r²SCAN", "starting_structure": "a calculated one from the Alexandria database"}, "ground_state": {"method": "r²SCAN", "program": "our DFT code", "energy_above_hull_meV_per_atom": 10, "magnetic_order": "none"}, "notes_on_the_results": {"notes": ["As the Fermi level rises through the gap, the defect's charge goes from +1 to 0. (+1/0) lies 0.80 eV above the valence-band top and 2.51 eV below the conduction-band bottom. No negative state was found to be stable in the gap.", "Counting from the valence-band top, the study from r²SCAN's energies, in the same gap, has (+2/+1) at 0.12 eV; (+1/0) at 1.29 eV.", "At a charge of +1, with four unpaired electrons and 81% of the atoms' spin on one Co, it has 1 N at 1.86 Å and 3 O at 1.92 to 1.97 Å, where Zn had 1 N at 1.95 Å and 3 O at 2.01 to 2.04 Å. At a charge of 0, with three unpaired electrons and 93% of the atoms' spin on one Co, it has 1 N at 1.93 Å and 3 O at 2.02 Å, where Zn had 1 N at 1.95 Å and 3 O at 2.01 to 2.04 Å.", "In HSE06 some of the charge is in a band at a charge of +3, so that state is left out.", "HSE06 often makes so wide a gap too narrow, by a few tenths of an eV or, in the widest, by over 2 eV, so levels may lie further from one edge or both than is given, and one just inside the true gap may be missed."]}, "run_times": {"this_property": ["Our DFT code, r²SCAN single point (12 atoms, 72 k-points): 8 s on 4 vCPUs (AMD EPYC).", "Our DFT code, HSE06 single point with band energies (12 atoms, 105 k-points, bands at 4 k-points): 80 s on 16 vCPUs (AMD EPYC).", "Our DFT code, r²SCAN single point with band energies (12 atoms, 126 k-points, bands at 4 k-points): 25 s on 4 vCPUs (Intel Xeon Platinum 8259CL).", "Our DFT code, r²SCAN DFPT Γ-point phonons, permittivity and Born charges with their ground state (12 atoms, 120 k-points, further k-points of its own for the field's response): 38 s on 16 vCPUs (AMD EPYC).", "pydefect, finite-size charge corrections, 30 runs: 2 to 3 s each on 4 vCPUs, summing to 71 s.", "Its runs, timed or not, include those on the perfect crystal, and the semilocal search for the defect's structures."]}}